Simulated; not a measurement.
{"formula": "BaTeO3", "space_group": "P2_1/m", "property": "point defect", "of": {"defect": "interstitial Ba"}, "method": {"name": "HSE06 supercell at one k-point, with the atoms held where r²SCAN left them after a search in PBEsol, and corrected for its size", "program": "VASP 6.6.1, with our DFT code for the band gap and the permittivities, and pydefect 0.10.1 for the correction", "known_error": "This sort of defect wasn't checked systematically, but donors' levels deeper than 0.1 eV were 0.3 eV from measured ones on average, and anion vacancies' 0.5 eV."}, "notes": ["Charges from +2 to 0 were calculated, in a supercell of 60 atoms whose images lie 11.2 Å apart. There, at one mean-value k-point, away from Γ, VASP relaxed seven defect structures with PBEsol, and then, with r²SCAN, the best at each charge that the defect held. A relaxation stops, often at its first step in the second functional, once it is predicted to gain under 4 meV more in the first or 8 meV in the second, and that gain is counted. One that runs out of steps may have up to 50 meV left. The size correction (after Kumagai and Oba) uses a static permittivity of 8.9 to 19.6 by axis.", "VASP then ran HSE06 on three of the defect's structures and on the perfect cell, with the atoms held. Those are the states that were stable in r²SCAN or might become so, and the hybrid hasn't tested any other charge. The valence-band top is the perfect cell's highest level, moved by r²SCAN's step from its k-point to the true top, and the gap of 3.9 eV is HSE06's by our DFT code. These values leave out spin–orbit coupling, which hardly changes the ground state's gap.", "Only its likeliest places were calculated, so a lower one may have been missed. Only the nearest neighbours are listed, so longer bonds may be left out.", "The remaining notes are on the crystal's structure and ground state.", "The gap in r²SCAN is typically 20 to 30% too narrow, by our tests."], "caution": "Some of these results are doubtful; see the notes after them.", "values": {"host_band_gap_eV": 3.9, "stable_charges": [2, 1, 0], "further_charges_may_be_stable": true, "transition_levels": [{"charges": "+2/+1", "above_valence_band_eV": 3.22, "below_conduction_band_eV": 0.67}, {"charges": "+1/0", "above_valence_band_eV": null, "below_conduction_band_eV": null}]}, "structure": {"cell": {"a": 4.638, "b": 5.937, "c": 7.102, "beta": 106.33}, "sites": [["Ba", "2e", 0.1608, 0.25, 0.3107], ["Te", "2e", 0.4292, 0.25, 0.8505], ["O", "2e", 0.8453, 0.25, 0.8872], ["O", "4f", 0.3223, 0.0123, 0.672]], "relaxed_in": "r²SCAN", "starting_structure": "a measured one from the Crystallography Open Database"}, "ground_state": {"method": "r²SCAN", "program": "our DFT code", "energy_above_hull_meV_per_atom": 0, "magnetic_order": "none"}, "repeats": [{"of": "the study of a defect in HSE06", "report": ["Where the record gives no value, any figure that this repeat has for it isn't a value either.", "Our DFT code repeated one HSE06 run for each charge that counts, on the structure that was picked from VASP's runs, with its own PAW files. Counting from the valence-band top, it has (+2/+1) at 3.22 eV (3.22 eV); (+1/0) not settled (not settled). VASP's values are in brackets. The gap, the step from the supercell's k-point to the true valence-band top and the permittivity weren't repeated. Our DFT code's orbitals weren't examined, so VASP's runs decide which states count."], "run_times": {"this_calculation": ["Our DFT code, HSE06 single point, 3 runs (1 k-point): from 56 s (61 atoms, charged cell) to 2.4 min (61 atoms, spin-polarised, charged cell) on 16 vCPUs (AMD EPYC), summing to 4.3 min.", "pydefect, finite-size charge corrections, 2 runs: 2 to 3 s each on 4 vCPUs (AMD EPYC).", "Our DFT code, r²SCAN single point with band energies (10 atoms, 108 k-points, bands at 26 k-points): 16 s on 4 vCPUs (AMD EPYC).", "Together these used 70 vCPU-minutes."]}}], "notes_on_the_results": {"notes": ["As the Fermi level rises through the gap, the defect's charge goes from +2 to +1, then 0. (+2/+1) lies 3.22 eV above the valence-band top and 0.67 eV below the conduction-band bottom. (+1/0) isn't settled: at a charge of 0, a further electron may well be held like the one before it, but this method can't show by how much. It isn't known whether the defect can turn negative.", "Counting from the valence-band top, the study from r²SCAN's energies, in the same gap, has (+2/+1) at 2.72 eV; (+1/0) not settled. That study's energy at a charge of +1 isn't plain r²SCAN's, whose self-interaction tends to spread a carrier. The trapped electron's energy is taken from its orbital, as calculated in the same structure without that carrier. Not all of that study's levels are settled.", "At a charge of +2, it has 7 O at 2.47 to 2.82 Å. At a charge of +1, with one unpaired electron and 40% of the atoms' spin on two Te and two O, it has 7 O at 2.48 to 2.84 Å.", "With self-interaction taken out, the study in r²SCAN traps an electron 1.18 eV from the conduction-band bottom, at a charge of +1. Methods can differ by half an eV or more on such a carrier, even on one structure.", "HSE06 often makes so wide a gap too narrow, by a few tenths of an eV or, in the widest, by over 2 eV, so levels may lie further from one edge or both than is given, and one just inside the true gap may be missed."]}, "run_times": {"this_property": ["Our DFT code, r²SCAN single point (10 atoms, 48 k-points): 10 s on 4 vCPUs (Intel Xeon 6975P-C).", "Our DFT code, HSE06 single point with band energies (10 atoms, 36 k-points, bands at 4 k-points): 57 s on 16 vCPUs (AMD EPYC).", "Our DFT code, r²SCAN single point with band energies (10 atoms, 108 k-points, bands at 4 k-points): 12 s on 4 vCPUs (AMD EPYC).", "Our DFT code, r²SCAN DFPT Γ-point phonons, permittivity and Born charges with their ground state (10 atoms, 48 k-points, further k-points of its own for the field's response): 4.5 min on 4 vCPUs (AMD EPYC 7R43).", "Our DFT code, r²SCAN DFPT Γ-point phonons with their ground state (10 atoms, 200 k-points): 18 s on 16 vCPUs (AMD EPYC 9R45).", "pydefect, finite-size charge corrections, 14 runs: 2 to 3 s each on 4 vCPUs, summing to 32 s.", "Its runs, timed or not, include those on the perfect crystal, and the semilocal search for the defect's structures."]}}